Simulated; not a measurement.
{"subject": "SiGe with Bi on 0.926% of the Si sites (2.2×10²⁰ cm⁻³)", "series": ["Dopants on 0.926% of the Si sites of SiGe (2.2×10²⁰ cm⁻³)", "Bi on Si in SiGe"], "host": {"name": "SiGe", "space_group": "F-43m", "conventional_vectors_ang": {"a": [5.547, 0.0, 0.0], "b": [0.0, 5.547, 0.0], "c": [0.0, 0.0, 5.547]}, "about": "Its lattice was relaxed beforehand in our DFT code, with r²SCAN. It's an ordered model of an alloy whose real crystals are usually disordered.", "conduction_edge_at": "0.83 of the way from Γ to X", "valence_edge_at": "Γ"}, "cell": {"about": "One neutral dopant in a periodic cell with the undoped lattice, so the dopants form an ordered array, all of them substitutional, with no pairs, clusters or compensating defects. It doesn't show whether so much can be dissolved, or how much of it would be active in a real sample. In particular, one neutral dopant can't form a negative DX centre by taking another's electron.", "formula": "Ge108Si107Bi", "nearest_dopants_apart_ang": 16.6, "vectors_ang": [[16.64, 0.0, 0.0], [0.0, 16.64, 0.0], [0.0, 0.0, 16.64]]}, "structure": {"method": "r²SCAN in VASP 6.6.1 (our patched build), on a k-mesh of 3×3×3, through Γ, with our own optimiser. PBEsol first relaxed 6 starts with no symmetry in a cell of 64 atoms: the dopant on its site, with its neighbours moved out or in, with a bond broken in either of two ways, and shaken. r²SCAN then relaxed the lowest few there, each with the symmetry that it nearly had, and the best once more with no symmetry and a bond stretched. The lowest, and up to three others that might be lower at this concentration, were then relaxed in this cell. A form with less symmetry is taken only if it's lower by about 0.03 eV. In r²SCAN, a dopant whose valence differs from the replaced atom's began with a moment, and unless one is given lost it, or was lower without it. A hybrid's own relaxation, which wasn't run, might trap a carrier that this leaves free.", "site": "Si site, beside 4 Ge", "point_group": "-43m", "keeps_the_site's_symmetry": true, "dopant's_move_ang": 0.0, "bonds_ang": ["Ge 2.681", "Ge 2.681", "Ge 2.681", "Ge 2.681"], "the_replaced_atom's_bonds_ang": ["Ge 2.402", "Ge 2.402", "Ge 2.402", "Ge 2.402"], "atoms_near_the_dopant_ang": ["Bi 0.000 0.000 0.000", "Ge -1.548 -1.548 -1.548", "Ge -1.548 1.548 1.548", "Ge 1.548 -1.548 1.548", "Ge 1.548 1.548 -1.548", "Si 0.013 2.820 2.820", "Si -0.013 2.820 -2.820", "Si -0.013 -2.820 2.820", "Si 0.013 -2.820 -2.820", "Si 2.820 0.013 2.820", "Si 2.820 -0.013 -2.820", "Si 2.820 2.820 0.013", "Si 2.820 -2.820 -0.013", "Si -2.820 -0.013 2.820", "Si -2.820 0.013 -2.820", "Si -2.820 2.820 -0.013", "Si -2.820 -2.820 0.013"]}, "lattice_strain": {"method": "r²SCAN in VASP 6.6.1 (our patched build): the doped cell's stress, less the undoped cell's and corrected for the plane waves' cutoff and the forces left on its atoms, over the host's stiffness. This is the strain that would free the cell, to first order, averaged over the dopant's orientations. It includes the free carriers' own effect. The bands below are at the undoped lattice, and the gap's further change is the undoped host's under this strain, in r²SCAN.", "known_error": "Against measured lattices, for 17 dopants in Si, Ge, diamond, GaAs, GaSb and two oxides, the median error in the strain over the dopants' density was 0.25 Å³, or 9%, with every sign right, which passed our check. In those oxides, Nb's in SrTiO₃ was 1% too large, and Sn's in In₂O₃ 37% too small. It has no layered host.", "mean_linear_strain_percent": 0.109, "linear_strain_over_the_dopants'_density_ang3": 5.04, "gap's_further_change_eV": 0.005}, "bands": {"method": "Each method is a self-consistent run in VASP 6.6.1 (our patched build) on the structure above, with a Gaussian smearing of 0.08 eV and no spin–orbit coupling. Our own script unfolds its orbitals by projecting them on the host's Bloch states. A doped cell's band edge is where most of the weight of the host's edge state has gone, so the dopant's own states may lie in the gap beyond it. Where the dopant splits degenerate states, an edge or valley is the mean of those that fold onto one k-point of the cell. Changes are from the same cell with no dopant, and an edge's own shift is against the mean potential at the cores of the host's atoms beyond the dopant's neighbours. A share on an atom is that of the weight within all the atoms' spheres. Carriers count as free where over half of their orbital (or 35%, if that gives a whole number of them) lies on the host's few states nearest the edge, or nearly all on its nearest dozen, and the edge itself holds some. Two filled orbitals that share one such state evenly count as one. The plane waves reach 330 eV, with the PAW files Bi_d_GW, Ge_GW and Si_GW. The undoped host's Fermi surface for that many carriers comes from fine k-meshes of its primitive cell, in the same method, at 0 K, and gives the rigid bands' values. The unfolded band's shift and slope at 2 pairs of k-points then give the values with the dopant, and those with the same carriers in a uniform background in its place. Those points lie away from the array's Bragg planes, on HSE06's surface for the nearest of 0.5, 1, 2 or 3 carriers in the cell. An ordered array also slows an orbital just by mixing in the host's states that it folds nearby, as a random alloy wouldn't. So the slope is divided by that which the same mixture of up to 14 of the nearest would have in the rigid bands. The Fermi level and the edges keep the array's repulsion between those states, except among nearly level ones, whose mean is taken. The optical mass is ne²/ε₀ωp², with ωp unscreened, so a measured plasma edge lies lower by about √ε∞. It has no enhancement by phonons. None of these functionals has the carriers' dynamical screening, which narrows a real doped crystal's gap, and only the hybrid has part of their exchange. The array folds host states near the conduction edge onto each other, and the dopant's self-consistent potential mixes them. The scattering potential is the root-mean-square matrix element between those that first become nearly level, about 0.00 eV from the edge and 0.38 Å⁻¹ apart, times the cell's volume. Where a second band is nearly level at the same wavevector, the mean includes the element with it too, which may be zero by symmetry. In the Born approximation the rate of scattering between them goes as its square. It isn't a mobility, and says nothing of scattering between other states. It's left out where the dopant mixes them strongly with further levels.", "known_error": "The masses missed our check against measured plasma energies: for 10 pairs of host and dopant, HSE06's median error was 32%, and the meta-GGAs' 19 to 34%. In HSE06, Mo in In₂O₃ got no mass, and counts as a miss. P in Ge was within 1%, Sn in In₂O₃ about 10% too light, C in GaAs 45% too heavy, and Nb in SrTiO₃ 65% too light. Two labs' masses for Al in ZnO themselves differ by a factor of 1.8. The rise of the absorption edge, or of the Fermi level over the valence edge, missed our check: for 10 donors in oxides and GaN, HSE06's was always above the measured one, by a median of 0.24 eV, or 82%, and the meta-GGAs' by 0.23 to 0.29 eV. It had the right order in 39 of the 41 pairs of one lab's samples that differ by over 0.05 eV. The gap's narrowing by carriers missed our check: for Si in β-Ga₂O₃ and Zn in GaAs, HSE06 gave only about 12% of that inferred from measurements, and the meta-GGAs about 5%. In our tests on F in ZnO and Al in Si, a cutoff of 620 eV with finer grids moved the meta-GGAs' change of gap, Fermi level and mass by at most 1%. For Al in 54 atoms of Si, a finer k-mesh moved HSE06's by 3%, 1% and under 1%. The array's shape matters. For 147 dopants in two shapes of cell, scaled to one concentration, r²SCAN's change of gap differed by a median of 0.012 eV (28% of it), and for one in ten by over 0.04 eV, or more than its own size. Between two shapes of cell, for 120 donors and acceptors in r²SCAN, the dopant's effect on the Fermi level differed by a median of 0.006 eV (2% of its depth), and for one in ten by over 0.04 eV (9%). Its effect on the mass differed by under 4% of the mass for nine in ten.", "r²SCAN, a meta-GGA": {"k_mesh": "3×3×3, through Γ", "spin": "It was started with a moment, and lost it.", "outcome": "Each dopant gives 1 free electron to the host's conduction band, or 2.2×10²⁰ cm⁻³.", "undoped_gap_eV": 0.774, "gap_change_eV": -0.017, "conduction_edge": {"shift_eV": -0.027, "weight_kept_percent": 97, "on_the_dopant_percent": 2.1}, "valence_edge": {"shift_eV": -0.01, "weight_kept_percent": 99, "on_the_dopant_percent": 0.7}, "next_valleys": [{"band": "conduction", "at": "L", "from_the_edge_when_undoped_eV": 0.421, "change_eV": 0.017}], "free_electrons": {"with_the_dopant": {"fermi_level_above_the_conduction_edge_eV": 0.111, "fermi_level_above_the_valence_edge_eV": 0.868, "optical_mass_in_electron_masses": 0.329, "unscreened_plasma_energy_eV": 0.954}, "undoped_in_a_uniform_background": {"gap_change_eV": -0.002, "fermi_level_above_the_conduction_edge_eV": 0.105, "optical_mass_in_electron_masses": 0.312, "unscreened_plasma_energy_eV": 0.979}, "undoped_with_rigid_bands": {"fermi_level_above_the_conduction_edge_eV": 0.105, "optical_mass_in_electron_masses": 0.312, "unscreened_plasma_energy_eV": 0.979, "states_at_the_fermi_level_per_eV_cm3": 3.1e+21}, "rigid_bands'_change_with_spin_orbit_coupling": {"fermi_level's_depth_eV": 0.001, "optical_mass_percent": -1}}, "band_at_the_fermi_surface": {"slope_over_the_undoped_band's": 0.95, "at_each_pair_of_k_points": [0.97, 0.93], "with_only_the_seven_nearest_put_down_to_the_array": 0.95, "with_the_array's_own_slowing": 0.95, "weight_kept_percent": 94, "on_the_dopant_percent": 3.1, "mostly_in_its_shell": "s", "on_the_replaced_atom_when_undoped_percent": 0.4}, "scattering_potential_for_electrons_eV_ang3": 57.0, "notes": ["The dopant's effect on the Fermi level's depth is uncertain, as another method's note shows."]}, "TASK, a meta-GGA made for band gaps": {"k_mesh": "3×3×3, through Γ", "spin": "It was started with a moment, and lost it.", "outcome": "Each dopant gives 1 free electron to the host's conduction band, or 2.2×10²⁰ cm⁻³.", "undoped_gap_eV": 1.105, "gap_change_eV": -0.027, "conduction_edge": {"shift_eV": -0.036, "weight_kept_percent": 95, "on_the_dopant_percent": 2.7, "split_between": [{"shift_eV": -0.058, "weight_percent": 45}, {"shift_eV": -0.017, "weight_percent": 49}]}, "valence_edge": {"shift_eV": -0.009, "weight_kept_percent": 100, "on_the_dopant_percent": 0.7}, "next_valleys": [{"band": "conduction", "at": "L", "from_the_edge_when_undoped_eV": 0.541, "change_eV": 0.005}], "free_electrons": {"with_the_dopant": {"fermi_level_above_the_conduction_edge_eV": 0.129, "fermi_level_above_the_valence_edge_eV": 1.207, "optical_mass_in_electron_masses": 0.304, "unscreened_plasma_energy_eV": 0.991}, "undoped_in_a_uniform_background": {"gap_change_eV": -0.008, "fermi_level_above_the_conduction_edge_eV": 0.103, "optical_mass_in_electron_masses": 0.303, "unscreened_plasma_energy_eV": 0.993}, "undoped_with_rigid_bands": {"fermi_level_above_the_conduction_edge_eV": 0.104, "optical_mass_in_electron_masses": 0.304, "unscreened_plasma_energy_eV": 0.993, "states_at_the_fermi_level_per_eV_cm3": 3.1e+21}}, "band_at_the_fermi_surface": {"slope_over_the_undoped_band's": 1.0, "at_each_pair_of_k_points": [1.0, 1.0], "with_only_the_seven_nearest_put_down_to_the_array": 1.0, "with_the_array's_own_slowing": 1.02, "weight_kept_percent": 83, "on_the_dopant_percent": 1.2, "mostly_in_its_shell": "p", "on_the_replaced_atom_when_undoped_percent": 0.4}, "scattering_potential_for_electrons_eV_ang3": 94.0, "notes": ["The dopant's effect on the Fermi level's depth is uncertain. Against the uniform background it's +0.03 eV by the sampled k-points, but -0.02 eV by the two cells' own k-meshes, of a depth of 0.13 eV."]}, "LAK, a meta-GGA made for gaps and bonding": {"k_mesh": "3×3×3, through Γ", "spin": "It was started with a moment, and lost it.", "outcome": "Each dopant gives 1 free electron to the host's conduction band, or 2.2×10²⁰ cm⁻³.", "undoped_gap_eV": 1.112, "gap_change_eV": -0.023, "conduction_edge": {"shift_eV": -0.031, "weight_kept_percent": 95, "on_the_dopant_percent": 2.7}, "valence_edge": {"shift_eV": -0.008, "weight_kept_percent": 100, "on_the_dopant_percent": 0.7}, "next_valleys": [{"band": "conduction", "at": "L", "from_the_edge_when_undoped_eV": 0.451, "change_eV": 0.016}], "free_electrons": {"with_the_dopant": {"fermi_level_above_the_conduction_edge_eV": 0.125, "fermi_level_above_the_valence_edge_eV": 1.214, "optical_mass_in_electron_masses": 0.318, "unscreened_plasma_energy_eV": 0.971}, "undoped_in_a_uniform_background": {"gap_change_eV": -0.001, "fermi_level_above_the_conduction_edge_eV": 0.103, "optical_mass_in_electron_masses": 0.316, "unscreened_plasma_energy_eV": 0.973}, "undoped_with_rigid_bands": {"fermi_level_above_the_conduction_edge_eV": 0.103, "optical_mass_in_electron_masses": 0.316, "unscreened_plasma_energy_eV": 0.973, "states_at_the_fermi_level_per_eV_cm3": 3.3e+21}}, "band_at_the_fermi_surface": {"slope_over_the_undoped_band's": 1.0, "at_each_pair_of_k_points": [1.0, 0.99], "with_only_the_seven_nearest_put_down_to_the_array": 1.0, "with_the_array's_own_slowing": 1.07, "weight_kept_percent": 83, "on_the_dopant_percent": 1.4, "mostly_in_its_shell": "p", "on_the_replaced_atom_when_undoped_percent": 0.4}, "scattering_potential_for_electrons_eV_ang3": 79.0, "notes": ["The dopant's effect on the Fermi level's depth is uncertain. Against the uniform background it's +0.02 eV by the sampled k-points, but -0.02 eV by the two cells' own k-meshes, of a depth of 0.12 eV."]}, "no_result": {"HSE06": "It wasn't run in this cell."}, "agreement": "The methods agree on the number of free carriers. At the undoped lattice the gap narrows in r²SCAN, TASK and LAK. Against the rigid bands', the optical mass changes by no more than 8% in r²SCAN, TASK and LAK."}, "run_times": ["PBEsol relaxation of a doped cell in VASP, 6 runs (64 atoms): 200 to 438 s each on 8 vCPUs (AMD EPYC).", "r²SCAN relaxation of a doped cell in VASP (64 atoms): 458 s on 16 vCPUs (AMD EPYC).", "r²SCAN relaxation of a doped cell in VASP, 3 runs (64 to 216 atoms): 1,159 to 2,183 s each on 32 vCPUs (AMD EPYC).", "r²SCAN bands of the doped cell in VASP, 2 runs (216 atoms): 1,349 to 3,023 s each on 32 vCPUs (AMD EPYC).", "r²SCAN bands of the undoped cell in VASP (216 atoms): 2,429 s on 32 vCPUs (AMD EPYC).", "r²SCAN bands of the undoped cell with carriers in a uniform background in VASP (216 atoms): 2,390 s on 32 vCPUs (AMD EPYC).", "TASK bands of the doped cell in VASP (216 atoms): 3,867 s on 32 vCPUs (AMD EPYC).", "TASK bands of the undoped cell in VASP (216 atoms): 2,068 s on 32 vCPUs (AMD EPYC).", "TASK bands of the undoped cell with carriers in a uniform background in VASP (216 atoms): 2,958 s on 32 vCPUs (AMD EPYC).", "LAK bands of the doped cell in VASP (216 atoms): 4,228 s on 32 vCPUs (AMD EPYC).", "LAK bands of the undoped cell in VASP (216 atoms): 2,666 s on 32 vCPUs (AMD EPYC).", "LAK bands of the undoped cell with carriers in a uniform background in VASP (216 atoms): 2,332 s on 32 vCPUs (AMD EPYC).", "r²SCAN stress of the doped cell in VASP (216 atoms): 3,901 s on 32 vCPUs (Intel Xeon).", "r²SCAN stress of the undoped cell in VASP (216 atoms): 1,239 s on 32 vCPUs (Intel Xeon)."]}